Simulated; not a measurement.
{"material": "amorphous Ga₂₃Ge₁₀Se₅₄S₁₃", "nominal_atomic_percent": {"Ga": 23.0, "Ge": 10.0, "S": 13.0, "Se": 54.0}, "how_its_cells_were_made": "A learned potential (a NEP) cooled 6 melts of about 100 atoms (starting temperature 1200 K) at 0.7 K/ps, under 0.3 GPa, and another, PET-MAD, annealed them. VASP, in r²SCAN+rVV10 without spin, then relaxed each glass's atoms and volume at 0 K. The melts were cooled under a load, which was chosen to bring six trial glasses near their measured densities. So fast a quench leaves more disorder than a real glass has, and the composition may really crystallise or unmix.", "cell": "Number 3 of 6. One cell's values scatter about the glass's.", "atoms_in_the_cell": {"Ga": 22, "Ge": 10, "S": 13, "Se": 53}, "structure": {"method": "A learned potential's quench, last relaxed in r²SCAN+rVV10 by our DFT code.", "cubic_cell_side_angstrom": 14.023, "positions_angstrom": {"Ga": [[4.23, 8.15, 10.24], [1.91, 12.06, 1.68], [1.0, 5.49, 13.46], [3.24, 9.58, 7.36], [4.3, 12.76, 13.31], [10.82, 10.59, 10.41], [7.56, 0.09, 8.05], [8.26, 4.75, 4.41], [9.04, 10.37, 1.96], [6.69, 4.98, 10.73], [11.1, 3.39, 2.52], [0.6, 12.06, 5.04], [7.9, 12.33, 4.64], [1.16, 2.58, 11.07], [13.01, 10.01, 2.54], [4.58, 4.99, 3.51], [8.03, 8.8, 4.84], [1.14, 8.48, 4.31], [6.53, 14.02, 1.62], [2.31, 4.48, 6.23], [3.43, 5.43, 11.65], [13.22, 2.26, 13.41]], "Ge": [[6.49, 2.53, 9.11], [9.79, 6.68, 11.83], [1.84, 5.52, 2.92], [10.94, 8.92, 13.48], [0.31, 11.27, 8.58], [13.65, 2.84, 7.54], [10.38, 3.68, 6.22], [9.8, 1.83, 0.5], [3.58, 11.65, 10.21], [9.18, 7.04, 7.09]], "S": [[3.58, 6.81, 2.52], [1.06, 1.15, 12.8], [4.48, 13.45, 11.19], [11.72, 2.01, 6.62], [8.38, 2.92, 5.72], [7.99, 11.71, 8.33], [11.35, 1.03, 13.12], [1.07, 2.64, 5.87], [6.53, 4.65, 8.53], [4.71, 10.05, 11.27], [9.78, 11.56, 3.66], [1.76, 5.2, 8.35], [10.31, 1.31, 2.63]], "Se": [[1.23, 11.67, 10.72], [6.85, 4.69, 2.48], [3.31, 3.6, 9.99], [2.8, 3.41, 2.96], [0.78, 8.59, 1.91], [4.62, 7.72, 7.98], [4.11, 11.72, 7.93], [10.4, 5.22, 8.02], [13.32, 9.98, 4.94], [4.6, 4.79, 5.86], [12.01, 6.99, 12.63], [5.39, 2.8, 11.28], [5.47, 1.04, 7.6], [0.74, 13.09, 7.12], [8.73, 11.82, 10.39], [2.88, 10.98, 13.93], [13.55, 4.26, 11.95], [10.75, 5.09, 4.24], [0.75, 6.16, 4.97], [7.79, 6.69, 1.29], [13.42, 13.58, 3.62], [3.31, 9.41, 4.81], [6.28, 11.75, 0.68], [13.55, 5.16, 8.19], [9.22, 13.04, 6.73], [1.37, 7.83, 13.0], [13.94, 1.44, 9.4], [13.8, 5.51, 1.59], [8.55, 1.52, 9.64], [13.49, 3.13, 1.84], [6.68, 0.21, 3.94], [8.55, 11.58, 13.97], [7.28, 6.57, 5.74], [0.95, 9.11, 7.88], [2.42, 0.29, 2.28], [8.16, 8.11, 8.96], [11.66, 10.96, 12.65], [13.44, 12.26, 1.66], [10.24, 8.65, 5.74], [4.23, 0.73, 0.78], [7.17, 8.71, 2.52], [8.95, 4.57, 11.44], [7.63, 1.21, 13.85], [2.85, 11.68, 4.01], [1.93, 7.18, 10.77], [10.05, 4.21, 0.58], [11.97, 11.46, 8.57], [5.51, 6.71, 11.83], [3.04, 4.35, 13.68], [10.36, 8.08, 9.87], [8.62, 8.39, 13.03], [10.97, 8.8, 1.84], [6.53, 10.52, 5.38]]}}, "density": {"method": "The volume that VASP's r²SCAN+rVV10 gave after the learned potential's quench.", "known_error": "It was about 4% under the measured density in 32 chalcogenide glasses and films.", "g_per_cm3": 4.13}, "thermal_conductivity": {"method": "Calculated by the harmonic theory of Allen and Feldman, in r²SCAN+rVV10 without spin, by our plane-wave PAW DFT code. That relaxed the cell's atoms again at its volume, to 0.003 eV/Å, and found its force constants by perturbation theory, at 420 eV and Γ. They were interpolated to 4×4×4 wavevectors, with the long-ranged forces of the Born charges. A mode's diffusivity sums its couplings to the others by the heat flux, and we gave that sum's delta function a Gaussian's standard deviation of 0.49 meV, which is four spacings of the lower half of the modes. The modes have Bose–Einstein statistics, and the structure is frozen at every temperature. Anharmonicity, the long free paths of sound waves, any electrons' heat and a film's interfaces are left out.", "known_error": "It usually reads low, and it failed its check on changes. For about 35 chalcogenide glasses and films at room temperature, it gave a median of about 0.75 of the measured value, and 0.6 to 1.15 for eight in ten. Most bulk selenides read about 0.7, as did Ge₂Sb₂Te₅, the best-measured film, while one laboratory's films and two Te-rich glasses mostly read high. It followed the changes among bulk Ge–Ga–Se glasses, but among like tellurides it did worse than assuming none. Other temperatures are unchecked, and many such glasses soften or crystallise below 600 K.", "at_300_k_w_per_m_k": 0.165, "along_x_y_and_z_at_300_k_w_per_m_k": [0.173, 0.127, 0.193], "by_temperature_w_per_m_k": {"100 K": 0.144, "150 K": 0.155, "200 K": 0.16, "250 K": 0.163, "300 K": 0.165, "400 K": 0.166, "500 K": 0.167, "600 K": 0.167}}, "dielectric_response": {"method": "Perturbation theory in r²SCAN+rVV10 by our DFT code, on one shifted k-point, with the ions' part from the harmonic modes at Γ. One soft mode can dominate that part in a cell.", "known_error": "These weren't checked against measurements, and defect levels in a quenched cell's gap can inflate them. In 99 chalcogenide cells the electronic constant was a median 6% above that of a method in VASP, and the static one 9%.", "electronic_dielectric_constant": 6.2, "static_dielectric_constant": 9.77, "mean_born_charges_e": {"Ga": 2.32, "Ge": 2.49, "S": -1.43, "Se": -1.08}}, "run_times": ["r²SCAN+rVV10 relaxation, perturbation theory with a field and Allen–Feldman sums in our DFT code (98 atoms): 3,000 s on 16 vCPUs (AMD EPYC)."]}